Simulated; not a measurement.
{"formula": "AgZnCoF6", "space_group": "Cc", "property": "effective masses", "method": {"name": "r²SCAN+U without spin–orbit coupling or phonons, as the bare bands' conductivity masses, averaged over each edge's carriers at 300 K", "program": "The DFT code and BoltzTraP2 26.3.1"}, "notes": ["A carrier's mass is the harmonic mean over directions.", "The distance to the next band is the least at one k-point, among the states within 0.1 eV of the edge.", "The moments are held in their order, which a real crystal may have lost at 300 K. Another order, even of nearly the same energy, can halve or double a heavy mass.", "Values are capped at 50 mₑ. A heavier mass is only rough, and the interpolation's noise can make it far too light.", "These masses can depend strongly on the U, and with the same U two codes differed by a quarter in one of our tests. Real carriers in such a crystal may hop as small polarons, which are left out.", "The remaining notes are on the crystal's structure and ground state.", "The crystal's structure is within 0.1 Å of space group P-31c.", "In our tests on five chlorides and bromides, the gap in r²SCAN with a U was up to 1.5 eV too narrow. We have tested no fluoride, whose gap may be several eV too narrow.", "r²SCAN+U can choose the wrong magnetic order, or give one to a crystal that really has none.", "With a U, an order of the d orbitals can distort a crystal far more than it really does."], "caution": "Some of these results are doubtful; see the notes after them.", "structure": {"cell": {"a": 5.291, "b": 9.178, "c": 9.91, "beta": 90.33}, "sites": [["Ag", "4a", 0, 0.0013, 0], ["Zn", "4a", 0.0037, 0.3358, 0.7499], ["Co", "4a", 0.001, 0.332, 0.25], ["F", "4a", 0.1289, 0.4933, 0.1416], ["F", "4a", 0.1734, 0.1866, 0.1451], ["F", "4a", 0.1965, 0.182, 0.6439], ["F", "4a", 0.3068, 0.3172, 0.3548], ["F", "4a", 0.3245, 0.3132, 0.8586], ["F", "4a", 0.3697, 0.0097, 0.8554]], "relaxed_in": "r²SCAN+U (U = 2.3 eV on Co)", "starting_structure": "a calculated one from the Alexandria database"}, "values": {"electron_mass_mₑ": 37, "electron_masses_by_direction_mₑ": {"at 15° from the normal to the ab plane": 25, "along b": 33, "at 15° from a": "over 50"}, "electron_density_of_states_mass_mₑ": 14, "effective_density_of_conduction_states_at_300_K_per_cm3": 1.3e+21, "distance_to_the_next_conduction_band_of_its_spin_eV": 0.0, "hole_mass_mₑ": 6.0, "hole_masses_by_direction_mₑ": {"along c": 4.5, "along a": 6.5, "along b": 7.8}, "hole_density_of_states_mass_mₑ": 9.1, "effective_density_of_valence_states_at_300_K_per_cm3": 6.9e+20, "distance_to_the_next_valence_band_of_its_spin_eV": 0.0}, "ground_state": {"method": "r²SCAN+U", "program": "dft", "energy_above_hull_meV_per_atom": 34, "magnetic_order": "antiferromagnetic"}, "notes_on_the_results": {"notes": ["Electrons: 25.2 mₑ at 15° from the normal to the ab plane, 33.2 along b and 90 at 15° from a, with a harmonic mean of 37.1. Their density-of-states mass, with all bands and valleys, is 13.6 mₑ. At the edge's own wavevector, the next band of its spin lies 0.09 eV higher. Among the states within 0.1 eV of the edge, that vertical distance falls to zero.", "The gap of these bands, 0.54 eV, is well under HSE06's, 1.86, but HSE06 can overstate the gaps of such compounds, so either may be the nearer.", "The real crystal may be a metal, without these band edges.", "The magnetic cell is twice as large as the crystal's primitive cell. That folds the bands, so the next band can be the same one, brought from another wavevector.", "The remaining notes are on the crystal's structure and ground state.", "The crystal's relaxation began in space group P-31c with 18 atoms in the primitive cell, and didn't keep that symmetry."], "on_the_method": {"known_error": "We have no test on magnets or on bands as narrow as its electrons' and holes', whose masses depend strongly on the functional and the U, and whose real carriers often hop as small polarons."}}, "run_times": {"this_property": ["r²SCAN+U single point with band energies, 7 runs (36 atoms, 90 k-points, spin-polarised): from 2.5 min (bands at 38 k-points) to 6.2 min (bands at 160 k-points) on 16 vCPUs (Intel Xeon), summing to 35 min.", "BoltzTraP2, band interpolation and Boltzmann transport (36 atoms, 24 bands, 514 irreducible k-points): 7 s on 4 vCPUs (Intel Xeon).", "Together these used 9.4 vCPU-hours."]}}